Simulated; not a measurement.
{"formula": "TiTaCrRh", "space_group": "P4mm", "property": "optical response and colour of a metal", "method": {"name": "r²SCAN", "program": "dft", "known_error": "In our tests on 21 metals, its reflectance near 633 nm missed the measured one by 4 percentage points in the median, but by 19 to 28 in copper, TiN and AuAl₂, and in an earlier test by 38 in VN."}, "notes": ["The spectrum is that of independent particles, without local fields or spin–orbit coupling. The free electrons' damping isn't calculated, but taken as 0.1 eV. The transitions between bands are smeared by 0.1 eV, and their lifetimes, which would smooth peaks and dips, are left out.", "A reflectance is a flat surface's at normal incidence, and the colour is that of its mirror reflection in daylight. They and ε are means over polarisations. The film is free-standing and has that mean ε, and the sunlight is AM1.5G. The sphere is far smaller than the wavelength, and a value for a range is a mean over photon energy. The dip is the lowest clear local minimum from 390 to 750 nm, and its place is only rough.", "The lowest plasmon is taken as the first energy at which ε₁ rises through zero with an ε₂ under 2, or under 5 if that zero is sharp. The strongest peak of energy loss can lie far higher. Over 8 eV ε₁ often grazes zero, so the plasmon can be many eV wide, and another zero could have counted. Its energy hasn't been tested against measurement.", "The remaining notes are on the crystal's structure and ground state.", "r²SCAN puts the magnetic metals Cr, Fe and Co too low in energy beside many of their compounds, so one that has been made can seem unstable, most of all where that element is among its competing phases."], "values": {"unscreened_plasma_energy_of_free_electrons_eV": 2.87, "least_unscreened_plasma_energy_over_polarisations_eV": 2.27, "polarisation_of_plasmon_and_onset": "across c", "lowest_plasmon_eV": 14.13, "interband_onset_eV": null, "reflectance_percent": {"450 nm": 52, "550 nm": 60, "633 nm": 59, "650 nm": 58}, "permittivity_at_633_nm": {"ε1": 5.5, "ε2": 33}, "dip_in_reflectance": {"wavelength_nm": 410, "reflectance_percent": 51}, "interband_ε2": {"0.5 eV": 85, "0.75 eV": 74, "1 eV": 54, "1.25 eV": 41, "1.5 eV": 35, "2 eV": 33, "3 eV": 19, "5 eV": 15}, "colour_CIELAB": {"L*": 81, "a*": -2, "b*": 6, "C*": 6}, "sunlight_absorbed_by_an_opaque_piece_percent": 39, "daylight_through_a_10_nm_film_percent": 15, "width_of_hyperbolic_range_eV": 0.0, "absorption_of_a_small_sphere_in_water_um2_per_um3": {"400 to 700 nm": 11, "700 to 1350 nm": 3.6}, "mean_interband_ε2_from_800_to_2500_nm": 56}, "structure": {"cell": {"a": 3.076, "c": 6.199}, "sites": [["Ti", "1a", 0, 0, 0], ["Ta", "1a", 0, 0, 0.4717], ["Cr", "1b", 0.5, 0.5, 0.2365], ["Rh", "1b", 0.5, 0.5, 0.7421]], "relaxed_in": "r²SCAN", "starting_structure": "a calculated one from the Alexandria database"}, "ground_state": {"method": "r²SCAN", "program": "dft", "energy_above_hull_meV_per_atom": 53, "magnetic_order": "none"}, "notes_on_the_results": {"notes": ["The free electrons' plasma energy is 2.87 eV (3.1 across c and 2.3 along c). The plasmon is given for light polarised across c, where the crystal conducts best. That polarisation's ε₁ first rises through zero at 0.36 eV, but with an ε₂ of 114 that is too damped to count as a plasmon. The lowest zero that is sharp, or has little loss, is the plasmon at 14.13 eV.", "For light polarised across c, the ε₂ of the transitions between bands is already over 1 at 0.3 eV, the lowest energy that is looked at, so no onset is given. A clear window, in which it stays under 1 just above the plasmon, is looked for only where the plasmon lies under 5 eV.", "The absorption of a small sphere of it in water has no strong, clear peak between 0.5 and 5 eV, but rises to 35 μm² per μm³ by 5 eV. The sphere's plasmon needs ε₁ near −3.5 and a small ε₂.", "From 2.09 eV to 2.65 eV, ε₁ is negative for one polarisation and positive for another, and that is the widest of several such stretches. But to count as hyperbolic it has to be larger in size than ε₂ in both, and no such range is 0.05 eV wide. Within that stretch it comes nearest at 2.28 eV, where ε is −2.4 + 27i across c and 2.4 + 30i along c."]}, "run_times": {"this_property": ["r²SCAN single point with independent-particle optics (4 atoms, 980 k-points, 245-point k-mesh for the optics, 68 bands, k·p interpolation between the k-points): 21 s on 4 vCPUs (AMD EPYC)."]}}